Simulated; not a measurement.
{"formula": "Pt2AgZn2", "space_group": "P4/mbm", "property": "orbital make-up of the electronic states", "method": {"name": "r²SCAN, with Löwdin's projections of the states", "program": "our DFT code", "known_error": "In our tests on 61 crystals, our DFT code and VASP agreed within 0.05 eV on a centre and 1 point on a share nine times in ten, but another choice of orbitals often changes a share by 10 to 60% of itself, and typically moves a centre by 0.1 eV, or by 0.3 for an early metal's d and 0.7 for a metal's p."}, "notes": ["Our DFT code projects the states on free atoms' orbitals, made orthogonal by Löwdin's method, and our own script averages over energy, so counts and shares are approximate.", "A shell's centre is the mean energy of the middle 80% of its filled states, over all its element's atoms, and its marks are the means around their 10% and 90% points. Its count includes its share of the bonds, so a formally empty shell has one too.", "In our tests against measurement (in arXiv:1505.05245 and arXiv:2007.11150), r²SCAN put the d states of Zn and Cd 1.6 to 3.2 eV too high.", "Energies are from the Fermi level, and states are counted down to −12 eV, or −17 for Zn 3d. A shell may have gaps between its marks, so its centre is a mean and needn't be a level. Weight in a distant band can pull a mark far out, and the centre too.", "Densities of states are of both spins, and are converged to about 5%, except beside narrow peaks and in dips. Those at the Fermi level are averaged over about 0.1 eV, so beside a steep edge they take in its tail.", "These states are calculated without spin–orbit coupling, which would split Pt 5d."], "caution": "Some of these results are doubtful; see the notes after them.", "values": {"filled_shells": {"Pt 5d": {"electrons_per_atom": 9.3, "centre_eV": -3.14, "lower_mark_eV": -5.8, "upper_mark_eV": -1.5}, "Ag 4d": {"electrons_per_atom": 9.9, "centre_eV": -4.53, "lower_mark_eV": -5.6, "upper_mark_eV": -2.9}, "Zn 3d": {"electrons_per_atom": 10.0, "centre_eV": -7.21, "lower_mark_eV": -7.6, "upper_mark_eV": -6.2}}, "states_at_the_fermi_level_per_eV_per_atom": 0.25, "mean_states_per_eV_per_atom_in_ranges_from_the_fermi_level": {"−1.5 to 0 eV": 0.39, "−0.3 to 0 eV": 0.23, "0 to 0.3 eV": 0.28, "0 to 1.5 eV": 0.24}, "shares_at_the_fermi_level_percent": {"Pt 5d": 28, "Ag 4d": 3, "Zn 3d": 2, "the rest": 68}, "states_at_the_fermi_level_per_eV_per_atom_of_its_element": {"Pt 5d": 0.17, "Ag 4d": 0.032, "Zn 3d": 0.009}}, "structure": {"cell": {"a": 7.406, "c": 2.827}, "sites": [["Pt", "4g", 0.1387, 0.6387, 0], ["Ag", "2a", 0, 0, 0], ["Zn", "4h", 0.3408, 0.8408, 0.5]], "relaxed_in": "r²SCAN", "starting_structure": "a calculated one from the Alexandria database"}, "ground_state": {"method": "r²SCAN", "program": "our DFT code", "energy_above_hull_meV_per_atom": 83, "magnetic_order": "none"}, "notes_on_the_results": {"notes": ["Within 1.5 eV of the Fermi level the density of states, per eV and atom and averaged over about 0.1 eV, is highest (1.10) at the lower end of that range. Within 1.5 eV of the Fermi level it is lowest (0.21) at +1.30 eV.", "The rest of the states lies in shells that aren't named, such as most elements' outer s, or in no orbital, as between the atoms. At the Fermi level it is so large that the named shells are a poor description. Most metals' empty p shells aren't projected on, so their neighbours' counts and shares take in part of that weight."]}, "run_times": {"this_property": ["Our DFT code, r²SCAN single point with density of states (10 atoms, 325 k-points, 1,863-point k-mesh for the density of states): 20 s on 16 vCPUs (Intel Xeon)."]}}